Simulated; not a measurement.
{"formula": "MgFe2B4", "space_group": "Immm", "property": "plasma frequency and Fermi velocity", "method": {"name": "r²SCAN", "program": "The DFT code and BoltzTraP2 26.3.1", "known_error": "In our tests on 28 metals, its plasma frequencies missed the measured ones by 13% in the median and were mostly too high, most of all in the magnets Fe and FeSn, at 1.7 and 2.6 times the measured."}, "notes": ["BoltzTraP2 interpolated the bands from 1984 irreducible k-points. The sums over the Fermi surface are at 300 K, without spin–orbit coupling. The plasma frequency is Drude's, unscreened. All electrons are taken to have one mean free path λ, which isn't calculated. Correlations that make electrons heavier are left out.", "These are the figures of the magnetic order that is given, and can change much with that order.", "The remaining notes are on the crystal's structure and ground state.", "r²SCAN puts the magnetic metals Cr, Fe and Co too low in energy beside many of their compounds, so one that has been made can seem unstable, most of all where that element is among its competing phases.", "r²SCAN can give a metal moments that are too large, or that the real one lacks, and can choose the wrong order."], "values": {"plasma_frequency_eV": 2.53, "rms_fermi_velocity_1e5_m_per_s": 2.83, "resistivity_times_mean_free_path_1e-16_ohm_m2": 24.2, "lowest_plasma_frequency_eV": 1.25, "highest_plasma_frequency_eV": 3.15, "resistivity_times_mean_free_path_along_best_axis_1e-16_ohm_m2": 16.4, "resistivity_times_mean_free_path_along_worst_axis_1e-16_ohm_m2": 80.9}, "structure": {"cell": {"a": 2.993, "b": 3.115, "c": 12.739}, "sites": [["Mg", "2a", 0, 0, 0], ["Fe", "4j", 0.5, 0, 0.1904], ["B", "4i", 0, 0, 0.4277], ["B", "4j", 0.5, 0, 0.3563]], "relaxed_in": "r²SCAN", "starting_structure": "a calculated one from the Alexandria database"}, "ground_state": {"method": "r²SCAN", "program": "dft", "energy_above_hull_meV_per_atom": 74, "magnetic_order": "antiferromagnetic"}, "notes_on_the_results": {"notes": ["The plasma frequency is 3.15 eV along a, 2.78 along b and 1.25 along c, with a root mean square of 2.53. On their own k-mesh, these sums have 0.26 states per eV and atom at the Fermi level.", "The resistivity times λ is 16.4 × 10⁻¹⁶ Ω m² along a, 19.7 along b and 80.9 along c, with a harmonic mean of 24.2."]}, "run_times": {"this_property": ["r²SCAN single point with band energies, 9 runs (14 atoms, 768 k-points, spin-polarised): from 17 s (bands at 126 k-points) to 43 s (bands at 661 k-points) on 16 vCPUs (Intel Xeon), summing to 4.7 min.", "BoltzTraP2, band interpolation and Boltzmann transport, 4 runs (14 atoms, 14 bands): from 4 s (126 irreducible k-points) to 28 s (1,984 irreducible k-points) on 4 vCPUs (AMD EPYC), summing to 47 s.", "Together these used 79 vCPU-minutes."]}}